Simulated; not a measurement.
{"property": "adsorption energy", "adsorbate": "GaEt3", "adsorbate_name": "triethylgallium", "adsorbate_formula": "C6H15Ga", "surface": "bare RuAl(110)", "series": ["Adsorption of compounds of Ga on bare RuAl(110), changing the ligands", "Adsorption of GaEt3 on bare silicides and aluminides, changing the compound"], "definition": "The energy of the slab with one adsorbate, less those of the relaxed clean slab and the free adsorbate, so that a negative one means binding. It has no zero-point, thermal or spin–orbit term.", "method": "Plane-wave PAW DFT, with a dipole correction and Gaussian smearing of 0.2 eV, extrapolated to none. r²SCAN+rVV10 relaxed the slabs at a cutoff of 570 eV with a shifted 2×2 mesh, and their energies are single points with a Γ-centred 3×3 mesh. rev-vdW-DF2 and vdW-DF2 each relaxed the lowest structure and its references again, with no search of its own (so a looser form may be lower in it) and with the slab scaled to its own lattice, at 510 eV (570 for vdW-DF2). The free adsorbate is in a box, at Γ with 0.01 eV of smearing, relaxed from a conformer that the learned potential OrbMol chose. The DFT code's cutoffs are the middle of a smooth edge, and its single points have its search for lower electronic states. The slab's runs have no spin, though r²SCAN+rVV10 would lower the clean one's free energy at this smearing by 0.04 eV by making it magnetic, which is probably an artefact.", "slab": "The slab was cut from the bulk crystal, with 4 atomic layers. The lowest 2 are held at the bulk's places. Its cell has 32 Ru and 32 Al, and one adsorbate on one side, which is 1.00 per nm².", "search": "The learned potential PET-MAD with D3 and another learned potential proposed poses from 240 starts and 48 further moves. DFT took a few steps in 13 trials, and went on to relax 5. The search was for the whole molecule, and didn't look for its reactions, whose products may lie much lower. Starts were put in contact, so a barrier may lie between the gas and a structure here.", "known_errors": "Against 16 measured energies of NH₃ and small organic molecules on Cu, Ag, Au and Pt, r²SCAN+rVV10 failed our check. It missed them by 0.22 eV on average (31% of their mean), always binding too strongly, and changes between like cases by 0.22 eV (42%). The other methods' errors in the energies were 11% in rev-vdW-DF2, 34% in vdW-DF2 and 55% in RPBE (4 cases). None of those adsorbates had Ga. Against the RPA on its own structures, on Cu, Ru, Mo and TiN, r²SCAN+rVV10 bound molecules more strongly by 0.42 eV on average (44%, in 38 cases), and atoms and radicals by 0.45 eV (12%, in 17). rev-vdW-DF2 did so by 21% and 13%. In 70 random cases, two searches that were at least as thorough as this one differed by over 0.05 eV in five (by up to 1.2 eV, or about 50%), and in a sixth only one of them found a minimum with the molecule whole. So a lower structure is missed in a few per cent or more. In 25 cases, 1.3 to 2 times the area moved the energy by 0.02 eV on average (1%), and 0.19 at most. On ten metallic faces two more held layers moved CO's and O's energies by 0.06 eV on average (2%), and by 0.13 at most.", "doubts": ["Some of these results are doubtful; see the notes after them."], "adsorption_energy_eV": {"r²SCAN+rVV10": -2.44, "rev-vdW-DF2": -2.08, "vdW-DF2": null}, "why_null": {"vdW-DF2": "It didn't keep this form in that functional. It is split into C4H10Ga (bonded to the surface's Ru) and C2H5 (bonded to the surface's Ru). Within the adsorbate 1 Ga–C bond opened."}, "agreement": "The 2 functionals agree on the sign. They span 0.36 eV, or 15% of r²SCAN+rVV10's value.", "lower_product_from_another_start": {"about": "So in r²SCAN+rVV10 the whole adsorbate is at best metastable. The barrier to this wasn't calculated and may be high, and other products may lie lower.", "binding": "It is split into C2H5Ga (bonded to the surface's Al and Ru) and 2 × C2H5 (bonded to the surface's Ru). Within the adsorbate 2 Ga–C bonds opened.", "energy_from_the_same_zero_eV": {"r²SCAN+rVV10": -3.86, "rev-vdW-DF2": -3.36, "vdW-DF2": -1.71}}, "in_r²SCAN+rVV10": {"geometry": {"about": "A bond here is a distance within 0.4 Å of the sum of two covalent radii, or 0.3 Å with H.", "binding": "Its Ga is bonded to 1 Al and 2 Ru of the surface; 2 of its C are each bonded to 1 Ru of the surface; 3 of its H are each bonded to 1 Ru of the surface.", "bonds_to_the_surface": {"adsorbate Ga (which had bonds to 3 C) to surface Ru": {"ang": [2.53, 2.67], "bond_index_ICOBI": [0.34, 0.23]}, "adsorbate C (which had bonds to 1 C, 2 H and 1 Ga) to surface Ru": {"ang": [2.29, 2.6], "bond_index_ICOBI": [0.46, 0.13]}, "adsorbate Ga (which had bonds to 3 C) to surface Al": {"ang": [2.64], "bond_index_ICOBI": [0.38]}, "adsorbate H (which had bonds to 1 C) to surface Ru": {"ang": [2.02, 2.03, 2.04], "bond_index_ICOBI": [0.06, 0.07, 0.06]}}, "height_of_its_lowest_Ga_over_the_outermost_Al_and_Ru_ang": 2.14, "its_most_changed_bonds_free_and_adsorbed_ang": {"Ga–C": [[1.971, 2.385], [1.971, 2.016], [1.971, 2.004]], "C–H": [[1.097, 1.134], [1.092, 1.128], [1.092, 1.127], [1.096, 1.115]], "C–C": [[1.528, 1.518], [1.528, 1.522], [1.528, 1.525]]}, "angles_free_and_adsorbed_deg": {"at its bonded Ga": [[119.9, 120.0, 120.0], [103.5, 109.1, 111.6]]}, "largest_move_in_the_slab_but_for_H_ang": {"Ru": 0.21}, "shortest_distance_to_its_periodic_images_ang": 3.2}, "parts_of_the_energy_eV": {"straining_the_slab": 0.34, "straining_the_adsorbate": 2.12, "between_its_periodic_images_without_the_slab": -0.02, "joining_the_two_in_those_shapes": -4.88}, "rVV10's_term_within_the_whole_eV": -0.79, "bader_charges_e": {"net_on_the_adsorbate's_atoms": -0.37, "at_its_closest_bonds_before_and_after": {"adsorbate Ga (which had bonds to 3 C)": [1.26, 0.84], "surface Al": [1.72, 1.9], "adsorbate H (which had bonds to 1 C)": [-0.03, -0.07], "adsorbate C (which had bonds to 1 C, 2 H and 1 Ga)": [-0.36, -0.26]}}, "dipole_of_the_free_adsorbate_debye": 0.01, "work_function_clean_and_covered_eV": [4.82, 3.98], "d_band_centre_of_the_clean_site_from_the_fermi_level_eV": {"Ru": -0.92}, "other_relaxed_structures": [{"binding": "Its Ga is bonded to 1 Al and 2 Ru of the surface; 2 of its C are each bonded to 1 Ru of the surface; 2 of its H are each bonded to 1 Ru of the surface.", "closest_bonds": ["adsorbate Ga (which had bonds to 3 C) to surface Ru, 2.55 Å", "adsorbate Ga (which had bonds to 3 C) to surface Ru, 2.64 Å"], "energy_from_the_same_zero_eV": -2.39}], "structure": {"about": "In Å, from the slab's nearest atom, with z along the outward normal.", "cell_ang": [[11.907, 0.0, 0.0], [-5.954, 8.42, 0.0], [0.0, 0.0, 27.0]], "adsorbate": ["Ga 4.32 -0.74 2.08", "C 0.96 -0.02 2.69", "C 2.32 0.54 2.29", "H 0.61 0.38 3.65", "H 0.13 0.29 1.99", "H 0.95 -1.11 2.76", "H 2.97 0.37 3.17", "H 2.28 1.63 2.30", "C 3.09 -3.43 2.88", "C 4.01 -2.30 3.31", "H 3.50 -3.89 1.93", "H 3.07 -4.26 3.59", "H 2.06 -3.11 2.71", "H 3.64 -1.87 4.25", "H 5.01 -2.68 3.51", "C 5.52 1.71 3.33", "C 5.88 0.38 2.69", "H 4.89 2.33 2.68", "H 4.97 1.56 4.26", "H 6.41 2.31 3.56", "H 6.42 -0.28 3.39", "H 6.69 0.57 1.92"], "nearest_atoms_of_the_slab": ["Ru 0.00 0.00 0.00", "Ru 5.97 -0.03 0.12", "Ru 2.97 -4.24 -0.01", "Ru 2.89 0.01 0.14", "Al 1.47 2.14 -0.11", "Al 4.42 -2.11 -0.17", "Al 7.40 2.14 -0.09", "Al 4.44 2.06 -0.10", "Ru 8.88 0.01 -0.10", "Al 1.47 -2.13 -0.12", "Al -1.50 2.08 -0.06", "Ru 5.94 -4.22 -0.09", "Al 7.43 -2.12 -0.06", "Ru 5.88 4.22 -0.08", "Al -1.52 -2.06 -0.06", "Ru 2.98 4.22 -0.07"]}}, "as_the_other_functionals_relaxed_it": {"rev-vdW-DF2": {"lattice_longer_by_percent": 0.5, "binding": "Its Ga is bonded to 1 Al and 2 Ru of the surface; 1 of its C is bonded to 1 Ru of the surface; 1 of its H is bonded to 1 Ru of the surface.", "bond_from_its_Ga_to_Ru_ang": 2.56}}, "orbital_levels_from_the_vacuum_eV": {"about": "An empty level within 1.2 eV of the vacuum is left out.", "r²SCAN+rVV10": {"free_adsorbate": {"highest_filled": -5.84}}}, "notes_on_the_results": {"doubts": ["It counts as whole, but has 1 Ga–C bond stretched by over 18%, and so has gone part of the way to a reaction."]}, "runs_below": "They are those on the slab with its adsorbate, and any that ran out of memory. The references' had like inputs, and are left out with their warnings. The first steps were stopped after six on purpose, which the DFT code can call a failure.", "run_times": ["relaxations with a learned potential, and not DFT (86 atoms): 40 s on one shared H100.", "search for poses with the learned potential PET-MAD-S 1.6.0 and D3 (86 atoms): 1,014 s on 16 vCPUs (AMD EPYC).", "r²SCAN+rVV10 first steps from several poses in the DFT code, 4 runs (86 atoms): 371 to 927 s each on 8 vCPUs (AMD EPYC, Intel Xeon).", "r²SCAN+rVV10 relaxation, 4 runs (86 atoms): 98 to 504 s each on 8 vCPUs (AMD EPYC, Intel Xeon).", "r²SCAN+rVV10 single point, 3 runs (86 atoms): 233 to 1,818 s each on 8 vCPUs (AMD EPYC, Intel Xeon).", "rev-vdW-DF2 relaxation, 2 runs (86 atoms): 164 to 272 s each on 8 vCPUs (AMD EPYC, Intel Xeon).", "rev-vdW-DF2 single point, 2 runs (86 atoms): 60 to 66 s each on 8 vCPUs (AMD EPYC).", "vdW-DF2 relaxation, 2 runs (86 atoms): 606 to 719 s each on 8 vCPUs (AMD EPYC).", "vdW-DF2 single point, 2 runs (86 atoms): 67 to 80 s each on 8 vCPUs (AMD EPYC)."]}